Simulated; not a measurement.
{"formula": "Ca5MgAg4", "space_group": "P4/mmm", "property": "relaxed structure and formation energy", "method": {"name": "r²SCAN", "program": "dft", "known_error": "On alloys and other crystals with few anions or none in our tests, it missed measured formation enthalpies by 0.05 eV per atom and volumes by 1.5% on average. Its competing phases and elements may have used any of our builds. Put on one zero, their energies agreed within 0.13 meV per atom in nine of ten, but about one magnetic run in fifty ended in another state."}, "notes": ["A learned potential took the relaxation's first steps, and DFT finished it. No distortion of lower symmetry was looked for, except any that an order of spins or orbitals brings, so the crystal may be unstable against one.", "The hull is built from a list of measured and predicted phases of these elements, in the same method. Most of those were relaxed by a learned potential and then loosely by DFT, which in a few left the potential's cell as it was.", "In our tests the cohesive energies of 22 transition metals missed by 0.4 eV per atom on average, and a compound carries its elements' errors in proportion.", "The states at the Fermi level are averaged over about 0.1 eV.", "A label such as Ca1 counts that element's sites, in the structure's order.", "The formation energy is relative to fcc Ca, hcp Mg and fcc Ag.", "Our list of phases has no other structure of this formula, so none was compared."], "values": {"formation_energy_eV_per_atom": -0.234, "energy_above_hull_meV_per_atom": 41, "cohesive_energy_eV_per_atom": 2.59, "band_gap_eV": 0.0, "states_at_fermi_level_per_eV_per_atom": 0.9, "unenhanced_sommerfeld_coefficient_mJ_per_K2_per_mol_of_atoms": 2.12, "density_g_per_cm3": 4.15, "volume_Å3_per_atom": 26.24, "magnetic_order": "none", "dimensions_of_bonding": 3, "is_polar": false, "nearest_neighbours_Å": {"Ca–Ag": 3.17, "Ca–Mg": 3.47}, "neighbours": {"Ca1": "8 Ag at 3.19 Å and 6 Ca at 3.69 Å", "Ca2": "8 Ag (4 at 3.19 and 4 at 3.20 Å) and 6 Ca (1 at 3.67 and 5 at 3.69 Å)", "Ca3": "4 Ag at 3.17 Å, 4 Mg at 3.47 Å and 5 Ca (1 at 3.67 and 4 at 3.69 Å)", "Mg": "8 Ca at 3.47 Å and 4 Mg at 3.69 Å", "Ag1": "8 Ca at 3.19 Å and 6 Ag (5 at 3.69 and 1 at 3.70 Å)", "Ag2": "8 Ca (4 at 3.17 and 4 at 3.20 Å) and 5 Ag (4 at 3.69 and 1 at 3.70 Å)"}, "lowest_mixture_of_other_formulas": [{"formula": "Ca5Ag3", "space_group": "I4/mcm", "share_of_atoms": 0.4, "formation_energy_eV_per_atom": -0.257, "structure_is_from": "the Materials Project"}, {"formula": "CaAg", "space_group": "Cmcm", "share_of_atoms": 0.3, "formation_energy_eV_per_atom": -0.306, "structure_is_from": "the Materials Project"}, {"formula": "CaMgAg", "space_group": "Pnma", "share_of_atoms": 0.3, "formation_energy_eV_per_atom": -0.267, "structure_is_from": "OQMD"}], "energy_above_that_mixture_meV_per_atom": 41}, "structure": {"cell": {"a": 3.688, "c": 19.289}, "sites": [["Ca", "1a", 0, 0, 0], ["Ca", "2g", 0, 0, 0.1911], ["Ca", "2g", 0, 0, 0.3812], ["Mg", "1d", 0.5, 0.5, 0.5], ["Ag", "2h", 0.5, 0.5, 0.0957], ["Ag", "2h", 0.5, 0.5, 0.2877]], "relaxed_in": "r²SCAN", "before_relaxation": {"source": "a calculated one from the Alexandria database", "space_group": "P4/mmm", "cell": {"a": 3.756, "c": 18.899}, "sites": [["Ca", "1a", 0, 0, 0], ["Ca", "2g", 0, 0, 0.1931], ["Ca", "2g", 0, 0, 0.3853], ["Mg", "1d", 0.5, 0.5, 0.5], ["Ag", "2h", 0.5, 0.5, 0.097], ["Ag", "2h", 0.5, 0.5, 0.2914]]}}, "notes_on_the_results": {"notes": ["No lower state came from starting with parallel spins."]}, "run_times": {"relaxation_and_ground_state": ["The learned potential PET-MAD, first guess at the structure, which DFT may not use (10 atoms): 14 s on 4 vCPUs (AMD EPYC).", "r²SCAN single point, 5 runs (10 atoms): from 10 s (128 k-points, light settings) to 18 s (128 k-points, spin-polarised, light settings) on 4 vCPUs (AMD EPYC), summing to 80 s.", "r²SCAN relaxation, 2 runs (10 atoms): 11 s (144 k-points, 4 steps) and 17 s (507 k-points, 5 steps) on 16 vCPUs (AMD EPYC).", "r²SCAN single point with band energies (10 atoms, 162 k-points, bands at 100 k-points): 14 s on 16 vCPUs (AMD EPYC).", "Together these used 17 vCPU-minutes."]}}